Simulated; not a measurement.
{"formula": "YSc3Hf", "space_group": "Pmma", "property": "relaxed structure and formation energy", "method": {"name": "r²SCAN", "program": "dft", "known_error": "On alloys and other crystals with few anions or none in our tests, it missed measured formation enthalpies by 0.05 eV per atom and volumes by 1.5% on average. Its competing phases and elements may have used any of our builds. Put on one zero, their energies agreed within 0.13 meV per atom in nine of ten, but about one magnetic run in fifty ended in another state."}, "notes": ["A learned potential took the relaxation's first steps, and DFT finished it. No distortion of lower symmetry was looked for, except any that an order of spins or orbitals brings, so the crystal may be unstable against one.", "The values with spin–orbit coupling rest on a further run, with no atom moved and the spins started along c. All the others leave it out.", "The hull is built from a list of measured and predicted phases of these elements, in the same method. Most of those were relaxed by a learned potential and then loosely by DFT, which in a few left the potential's cell as it was.", "In our tests the cohesive energies of 22 transition metals missed by 0.4 eV per atom on average, and a compound carries its elements' errors in proportion.", "The states at the Fermi level are averaged over about 0.1 eV.", "A label such as Sc1 counts that element's sites, in the structure's order.", "The formation energy is relative to hcp Y (ferromagnetic in r²SCAN, unlike the real metal; the moments lower that metal by about 40 meV per Y atom), hcp Sc (ferromagnetic in r²SCAN, unlike the real metal; the moments lower that metal by about 40 meV per Sc atom) and hcp Hf.", "Our list of phases has no other structure of this formula, so none was compared."], "caution": "Some of these results are doubtful; see the notes after them.", "values": {"formation_energy_eV_per_atom": 0.106, "energy_above_hull_meV_per_atom": 108, "cohesive_energy_eV_per_atom": 4.41, "band_gap_eV": 0.0, "states_at_fermi_level_per_eV_per_atom": 1.23, "unenhanced_sommerfeld_coefficient_mJ_per_K2_per_mol_of_atoms": 2.91, "density_g_per_cm3": 5.29, "volume_Å3_per_atom": 25.25, "magnetic_order": "antiferromagnetic", "kind_of_order_is_decided_in_this_method": false, "net_moment_μB_per_formula_unit": 0.0, "formation_energy_with_spin_orbit_eV_per_atom": 0.105, "band_gap_with_spin_orbit_eV": 0.0, "states_at_fermi_level_with_spin_orbit_per_eV_per_atom": 1.25, "dimensions_of_bonding": 3, "is_polar": false, "nearest_neighbours_Å": {"Sc–Sc": 2.85, "Y–Sc": 3.13, "Sc–Hf": 3.25}, "neighbours": {"Y": "8 Sc (2 at 3.13, 4 at 3.32 and 2 at 3.50 Å), 2 Y at 3.25 Å and 2 Hf at 3.56 Å [anticuboctahedron]", "Sc1": "5 Sc (1 at 2.85, 2 at 2.94 and 2 at 3.25 Å) and 6 Hf (2 at 3.25 and 4 at 3.38 Å)", "Sc2": "5 Sc (1 at 2.85, 2 at 3.25 and 2 at 3.41 Å), 2 Y at 3.13 Å and 4 Hf at 3.38 Å", "Sc3": "6 Sc (2 at 3.18, 2 at 3.25 and 2 at 3.41 Å) and 6 Y (4 at 3.32 and 2 at 3.50 Å) [anticuboctahedron]", "Hf": "10 Sc (2 at 3.25 and 8 at 3.38 Å), 2 Hf at 3.25 Å and 2 Y at 3.56 Å"}, "lowest_mixture_of_other_formulas": [{"formula": "Sc", "share_of_atoms": 0.56}, {"formula": "ScHf5", "space_group": "P-62m", "share_of_atoms": 0.24, "formation_energy_eV_per_atom": -0.006, "structure_is_from": "the Materials Project"}, {"formula": "Y", "share_of_atoms": 0.2}], "energy_above_that_mixture_meV_per_atom": 108}, "structure": {"cell": {"a": 5.196, "b": 3.254, "c": 14.935}, "sites": [["Y", "2e", 0.25, 0, 0.1462], ["Sc", "2e", 0.25, 0, 0.5464], ["Sc", "2e", 0.25, 0, 0.7375], ["Sc", "2f", 0.25, 0.5, 0.9384], ["Hf", "2f", 0.25, 0.5, 0.3584]], "relaxed_in": "r²SCAN", "before_relaxation": {"source": "a calculated one from the Alexandria database", "space_group": "Pmma", "cell": {"a": 5.169, "b": 3.25, "c": 14.85}, "sites": [["Y", "2e", 0.25, 0, 0.1457], ["Sc", "2e", 0.25, 0, 0.5464], ["Sc", "2e", 0.25, 0, 0.7379], ["Sc", "2f", 0.25, 0.5, 0.9376], ["Hf", "2f", 0.25, 0.5, 0.3572]]}}, "notes_on_the_results": {"notes": ["The magnetic order is undecided, since the lowest states are too close to rank with confidence. DFT often gives a metal weak moments that the real one lacks, so this one's may not be real."]}, "run_times": {"relaxation_and_ground_state": ["The learned potential PET-MAD, first guess at the structure, which DFT may not use (10 atoms): 10 s on 4 vCPUs (AMD EPYC).", "r²SCAN single point, 10 runs (10 atoms): from 24 s (140 k-points, light settings) to 2.5 min (140 k-points, spin-polarised, light settings) on 4 vCPUs (Intel Xeon), summing to 12 min.", "r²SCAN single point, 9 runs (spin-polarised): from 12 s (20 atoms, 70 k-points, light settings) to 1.9 min (20 atoms, 72 k-points, light settings) on 16 vCPUs, summing to 7.9 min.", "r²SCAN relaxation, 2 runs (spin-polarised, 5 steps): 99 s (10 atoms, 160 k-points) and 3.3 min (20 atoms, 192 k-points) on 16 vCPUs (Intel Xeon).", "r²SCAN single point, 9 runs (20 atoms, spin-polarised, light settings): from 2.3 min (70 k-points) to 21 min (72 k-points) on 16 vCPUs (Intel Xeon), summing to 67 min.", "r²SCAN single point with band energies (20 atoms, 192 k-points, bands at 162 k-points, spin-polarised): 2.2 min on 16 vCPUs (Intel Xeon).", "r²SCAN single point with density of states (20 atoms, 42 k-points, 336-point k-mesh for the density of states, spin-polarised): 74 s on 16 vCPUs (Intel Xeon).", "r²SCAN+SOC single point with density of states (20 atoms, 42 k-points, 336-point k-mesh for the density of states): 5.6 min on 16 vCPUs (Intel Xeon).", "Together these used 24 vCPU-hours."]}}